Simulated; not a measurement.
{"formula": "Sc4SiSb", "space_group": "P2_1/m", "property": "plasma frequency and Fermi velocity", "method": {"name": "r²SCAN", "program": "The DFT code and BoltzTraP2 26.3.1", "known_error": "In our tests on 28 metals, its plasma frequencies missed the measured ones by 13% in the median and were mostly too high, most of all in the magnets Fe and FeSn, at 1.7 and 2.6 times the measured."}, "notes": ["BoltzTraP2 interpolated the bands from 846 irreducible k-points. The sums over the Fermi surface are at 300 K, without spin–orbit coupling. The plasma frequency is Drude's, unscreened. All electrons are taken to have one mean free path λ, which isn't calculated. Correlations that make electrons heavier are left out.", "These are the figures of the magnetic order that is given, and can change much with that order.", "The remaining notes are on the crystal's structure and ground state.", "r²SCAN can give a metal moments that are too large, or that the real one lacks, and can choose the wrong order."], "caution": "The crystal's structure or ground state is in some doubt; see the notes after the results.", "values": {"plasma_frequency_eV": 1.64, "rms_fermi_velocity_1e5_m_per_s": 1.81, "resistivity_times_mean_free_path_1e-16_ohm_m2": 34.5, "lowest_plasma_frequency_eV": 1.01, "highest_plasma_frequency_eV": 2.33, "resistivity_times_mean_free_path_along_best_axis_1e-16_ohm_m2": 17.3, "resistivity_times_mean_free_path_along_worst_axis_1e-16_ohm_m2": 89.6}, "structure": {"cell": {"a": 5.481, "b": 6.057, "c": 7.921, "beta": 97.63}, "sites": [["Sc", "2e", 0.1482, 0.25, 0.0462], ["Sc", "2e", 0.8283, 0.25, 0.6528], ["Sc", "4f", 0.3398, 0.5058, 0.7387], ["Si", "2e", 0.6537, 0.25, 0.963], ["Sb", "2e", 0.232, 0.25, 0.4144]], "relaxed_in": "r²SCAN", "starting_structure": "a calculated one from the Alexandria database"}, "ground_state": {"method": "r²SCAN", "program": "dft", "energy_above_hull_meV_per_atom": 90, "magnetic_order": "antiferromagnetic", "kind_of_order_is_decided_in_this_method": false}, "notes_on_the_results": {"notes": ["The plasma frequency is 2.33 eV along b, 1.28 at 10° from a and 1.01 at 10° from the normal to the ab plane, with a root mean square of 1.64. On their own k-mesh, these sums have 0.68 states per eV and atom at the Fermi level.", "The resistivity times λ is 17.3 × 10⁻¹⁶ Ω m² along b, 56.0 at 6° from a and 89.6 at 6° from the normal to the ab plane, with a harmonic mean of 34.5.", "The remaining notes are on the crystal's structure and ground state.", "The magnetic order is undecided, since the lowest states are too close to rank with confidence."]}, "run_times": {"this_property": ["r²SCAN single point with band energies, 8 runs (24 atoms, 180 k-points, spin-polarised): from 48 s (bands at 45 k-points) to 8.7 min (bands at 423 k-points) on 16 vCPUs, summing to 40 min.", "BoltzTraP2, band interpolation and Boltzmann transport, 4 runs (24 atoms): from 4 s (24 bands, 45 irreducible k-points) to 7 s (26 bands, 846 irreducible k-points) on 4 vCPUs (AMD EPYC), summing to 19 s.", "Together these used 11 vCPU-hours."]}}